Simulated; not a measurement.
{"formula": "CeCuS2", "space_group": "P2_1/c", "property": "effective masses", "method": {"name": "r²SCAN without spin–orbit coupling or phonons, as the bare bands' conductivity masses, averaged over each edge's carriers at 300 K", "program": "The DFT code and BoltzTraP2 26.3.1"}, "notes": ["A carrier's mass is the harmonic mean over directions.", "The distance to the next band is the least at one k-point, among the states within 0.1 eV of the edge.", "A density-of-states mass is that of one band with both spins which would hold as many carriers.", "The moments are held in their order, which a real crystal may have lost at 300 K. Another order, even of nearly the same energy, can halve or double a heavy mass.", "Coordinates of k are in the reciprocal axes of the conventional cell.", "The remaining notes are on the crystal's structure and ground state.", "A real form can lie above another if it is made at high pressure or temperature. DFT can also misrank two forms, as r²SCAN puts rutile above anatase, and hcp Co above bcc.", "r²SCAN leaves the 4f electron of trivalent Ce at the Fermi level, which can make an insulator a metal. A partly filled 4f shell has several states in r²SCAN, and a calculation can end in one that is up to 0.1 eV per atom above the lowest.", "Beside the open 4f shell of trivalent Ce, Eu or Yb, the gap in r²SCAN usually opens at the 4f levels, and was 4 to 8 times too narrow in our tests on five oxides.", "r²SCAN can choose the wrong magnetic order, or give one to a crystal that really has none."], "caution": "Some of these results are doubtful; see the notes after them.", "structure": {"cell": {"a": 6.567, "b": 7.232, "c": 6.875, "beta": 98.09}, "sites": [["Ce", "4e", 0.1907, 0.0533, 0.3038], ["Cu", "4e", 0.4241, 0.66, 0.4493], ["S", "4e", 0.0897, 0.7257, 0.4981], ["S", "4e", 0.4151, 0.1171, 0.7229]], "relaxed_in": "r²SCAN", "starting_structure": "a measured one from the Crystallography Open Database"}, "values": {"electron_mass_mₑ": 4.7, "electron_masses_by_direction_mₑ": {"at 12° from c": 3.2, "along b": 4.0, "at 12° from the normal to the bc plane": 14}, "electron_density_of_states_mass_mₑ": 4.2, "effective_density_of_conduction_states_at_300_K_per_cm3": 2.1e+20, "conduction_bottom_at": "near k = (0.26, 0, −0.49)", "distance_to_the_next_conduction_band_of_its_spin_eV": 0.0, "distance_to_the_conduction_bottom_of_the_other_spin_eV": 0.24, "hole_mass_mₑ": 9.8, "hole_masses_by_direction_mₑ": {"normal to the ab plane": 4.4, "along a": 22, "along b": 31}, "hole_density_of_states_mass_mₑ": 4.9, "effective_density_of_valence_states_at_300_K_per_cm3": 2.7e+20, "valence_top_at": "Γ", "distance_to_the_next_valence_band_of_its_spin_eV": 0.0, "distance_to_the_valence_top_of_the_other_spin_eV": 0.79}, "ground_state": {"method": "r²SCAN", "program": "dft", "energy_above_hull_meV_per_atom": 8, "magnetic_order": "ferromagnetic", "kind_of_order_is_decided_in_this_method": false}, "notes_on_the_results": {"notes": ["HSE06 puts the conduction bottom at Γ, so the electrons' masses may differ from these.", "The gap of these bands, 0.61 eV, is well under HSE06's, 2.09, so their edges may be other states than the real ones, or have other shapes.", "The conduction band may be cerium's 4f, which r²SCAN misplaces.", "The remaining notes are on the crystal's structure and ground state.", "The crystal lies 8 meV per atom above another structure of this formula, one from Alexandria in space group Pnma.", "The magnetic order is undecided, since the lowest states are too close to rank with confidence.", "The gap depends on the order: in r²SCAN and on the same k-points, another state, with opposed spins and no net moment, has a gap that is 0.11 eV wider."], "on_the_method": {"known_error": "We have no test on magnets or on bands as narrow as its electrons' and holes', whose masses depend strongly on the functional, and whose real carriers often hop as small polarons."}}, "run_times": {"this_property": ["r²SCAN single point with band energies, 7 runs (16 atoms, 150 k-points, spin-polarised): from 8.1 min (bands at 1 k-point) to 12 min (bands at 320 k-points) on 16 vCPUs (AMD EPYC), summing to 69 min.", "BoltzTraP2, band interpolation and Boltzmann transport (16 atoms, 18 bands, 557 irreducible k-points): 38 s on 4 vCPUs (AMD EPYC).", "Together these used 18 vCPU-hours."]}}